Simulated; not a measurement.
{"formula": "Sr2CePaP4", "space_group": "P2/m", "property": "magnetic ground state among collinear orders", "method": {"name": "r²SCAN+rVV10", "program": "dft", "known_error": "On compounds of Ce, Yb and the actinides in our tests, it told rightly whether a magnet has a net moment or is an antiferromagnet in 29 of 41, and gave moments to 30 of 43 that have no magnetic order. Its competing phases and elements may have used any of our builds. Put on one zero, their energies agreed within 0.13 meV per atom in nine of ten, but about one magnetic run in fifty ended in another state."}, "notes": ["The moments are spins alone, and a site's is that within a sphere whose radius is about 0.4 of its atom's shortest bond.", "The values with spin–orbit coupling rest on a further run, with no atom moved and the spins started along c. All the others leave it out. A small change in Ce's spin doesn't show that the coupling matters little.", "The polarisation is averaged over about 0.1 eV.", "Few compounds of Pa have been made, so a missing competing phase is likelier than usual.", "r²SCAN leaves the 4f electron of trivalent Ce at the Fermi level, which can make an insulator a metal. A partly filled 4f shell has several states in r²SCAN, and a calculation can end in one that is up to 0.1 eV per atom above the lowest.", "r²SCAN+rVV10 can give a metal moments that are too large, or that the real one lacks, and can choose the wrong order.", "The moment on Ce is the spin alone, without the orbital moment, which opposes the spin and is usually larger."], "caution": "Some of these results are doubtful; see the notes after them.", "values": {"magnetic_order": "ferromagnetic", "kind_of_order_is_decided_in_this_method": false, "net_moment_μB_per_formula_unit": 0.92, "magnetisation_T": 0.051, "site_moments_μB": {"Ce": 0.84, "Pa": 0.03}, "with_spin_orbit": {"sizes_of_spin_moments_μB": {"Ce": 0.81}, "net_spin_moment_μB_per_formula_unit": 0.89}, "without_it_on_the_same_k_points": {"sizes_of_spin_moments_μB": {"Ce": 0.84}, "net_spin_moment_μB_per_formula_unit": 0.92}, "list_of_orders": [{"order": "spins opposed in none of the Ce–Ce pairs at 4.20 Å, none at 7.26 Å and all at 7.34 Å", "energy_meV_per_magnetic_atom": 0.0}, {"order": "parallel spins", "energy_meV_per_magnetic_atom": 0}, {"order": "spins opposed in none of the Ce–Ce pairs at 4.20 Å, all at 7.26 Å and all at 7.34 Å", "energy_meV_per_magnetic_atom": 0.3}, {"order": "spins opposed in none of the Ce–Ce pairs at 4.20 Å, half at 7.26 Å and all at 7.34 Å", "energy_meV_per_magnetic_atom": 0.4}, {"order": "spins opposed in all of the Ce–Ce pairs at 4.20 Å, none at 7.26 Å and all at 7.34 Å", "energy_meV_per_magnetic_atom": 1.9}]}, "structure": {"cell": {"a": 7.261, "b": 4.197, "c": 7.336, "beta": 109.16}, "sites": [["Sr", "1a", 0, 0, 0], ["Sr", "1e", 0.5, 0.5, 0], ["Ce", "1f", 0, 0.5, 0.5], ["Pa", "1g", 0.5, 0, 0.5], ["P", "2m", 0.2558, 0, 0.7206], ["P", "2n", 0.2732, 0.5, 0.283]], "relaxed_in": "r²SCAN+rVV10", "starting_structure": "a calculated one from the Alexandria database"}, "ground_state": {"method": "r²SCAN+rVV10", "program": "dft", "energy_above_hull_meV_per_atom": 11}, "notes_on_the_results": {"notes": ["By their coarse meshes of k-points, the list's energies can be several meV off.", "The magnetic order is undecided, since the lowest states are too close to rank with confidence. One of them has opposed spins and no net moment, and the values are for another.", "This is the lowest state found from ten collinear starts. The list's distances and energies, per Ce, are from rougher runs with fewer k-points, on the structure relaxed from parallel spins. With the full k-points, and relaxed only where that promised a gain, the best other state lies 0.2 meV per Ce higher. The list leaves out further states, from +0.6 up.", "It isn't a half-metal: the minority spin has a gap of 0.65 eV, but the Fermi level lies 0.18 eV above it. DFT can miss strong correlation in the 5f bands of protactinium, so the real states at the Fermi level may be quite different."]}}